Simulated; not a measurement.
{"formula": "Gd2Mo3O12", "space_group": "Pba2", "property": "altermagnetism and spin splitting", "method": {"name": "r²SCAN", "program": "dft", "known_error": "Its classing of a given order agreed with a second analysis for all 137 antiferromagnets in our tests, and r²SCAN overstated the largest splitting by 40% in the one metal that we set against photoemission (Yang et al., arXiv:2405.12575)."}, "notes": ["These values belong to the calculated collinear order, which may well not be the real one, and another order would have others.", "A mean splitting is over a k-mesh with points where symmetry allows no splitting, which in our tests made it typically 5% too low, and can hide most of a small one.", "The search can miss an order that alternates from cell to cell, which would be no altermagnet. In our tests on 166 altermagnets that such a search had put below all other sorts of order, a missed one cut that lead by over 25% in a quarter of them, and lay below the altermagnet in two.", "The remaining notes are on the crystal's structure and ground state.", "A real form can lie above another if it is made at high pressure or temperature. DFT can also misrank two forms, as r²SCAN puts rutile above anatase, and hcp Co above bcc.", "In a wide-gap oxide of Ti, V, Nb, Ta, Mo or W, the gap in r²SCAN is typically 0 to 15% below the measured edge of absorption, by our tests.", "r²SCAN can choose the wrong magnetic order, or give one to a crystal that really has none."], "caution": "The crystal's structure or ground state is in some doubt; see the notes after the results.", "values": {"is_altermagnet": true, "largest_spin_moment_within_a_sphere_μB": 6.86, "wave_type": "d", "mean_splitting_in_the_top_1_eV_of_filled_states_eV": 0.003, "mean_splitting_in_the_bottom_1_eV_of_empty_states_eV": 0.003, "largest_splitting_in_those_filled_states_eV": 0.028, "is_clearly_below_other_sorts_of_order": false, "best_other_order_less_best_altermagnet_meV_per_magnetic_atom": 0.0}, "structure": {"cell": {"a": 10.443, "b": 10.404, "c": 10.712}, "sites": [["Gd", "4c", 0.0049, 0.1889, 0], ["Gd", "4c", 0.1886, 0.4924, 0.4744], ["Mo", "4c", 0.0123, 0.2056, 0.3808], ["Mo", "4c", 0.2069, 0.5031, 0.0944], ["Mo", "4c", 0.2426, 0.7419, 0.7376], ["O", "4c", 0.0058, 0.6288, 0.4261], ["O", "4c", 0.0108, 0.1924, 0.2178], ["O", "4c", 0.117, 0.384, 0.0178], ["O", "4c", 0.125, 0.8165, 0.8308], ["O", "4c", 0.1282, 0.9934, 0.0464], ["O", "4c", 0.1121, 0.8859, 0.4461], ["O", "4c", 0.1442, 0.1696, 0.8371], ["O", "4c", 0.1544, 0.6587, 0.057], ["O", "4c", 0.1644, 0.1568, 0.4323], ["O", "4c", 0.1709, 0.623, 0.6439], ["O", "4c", 0.1822, 0.3548, 0.6393], ["O", "4c", 0.1959, 0.4775, 0.2559]], "relaxed_in": "r²SCAN", "starting_structure": "a measured one from the Crystallography Open Database"}, "ground_state": {"method": "r²SCAN", "program": "dft", "energy_above_hull_meV_per_atom": 9, "magnetic_order": "antiferromagnetic", "kind_of_order_is_decided_in_this_method": false}, "notes_on_the_results": {"notes": ["In the calculated order, spins are opposed in all of the Gd1–Gd1 pairs at 3.93 Å and in all of the Gd2–Gd2 pairs at 3.94 Å. An element's sites are numbered as they come in the structure. The real crystal's pattern can be another.", "It is an altermagnet, of d-wave type. No translation or inversion takes one spin's atoms to the other's, but a twofold rotation does. So the two spins' bands are split, with a sign that changes across two surfaces through Γ. Of the orders that were searched, the best that isn't an altermagnet lies within 0.5 meV per Gd of it, which is too close to rank. That compares the best order of each sort on the structure and k-points of the search's rougher runs, and so leaves out what each gains by relaxing. Some planes of its magnetic atoms lie 5.6 Å apart, and with the spins reversed in every other period across those it would be no altermagnet. With no atom moved, that order lies within 0.5 meV per Gd of it, which is too close to rank. The energy that is given for the best other order counts that one too.", "The splittings leave out spin–orbit coupling, and are between each band and the same band of the other spin at its k-point. The largest splitting found in the top 1 eV of the filled states is 0.028 eV, between −1.01 and −0.98 eV from the valence top, at a point near k = (0, 0.33, 0.33). Bands are paired in order of energy, which understates a splitting where they cross. Here k is in the reciprocal axes of the conventional cell.", "The remaining notes are on the crystal's structure and ground state.", "The crystal lies 9 meV per atom above another structure of this formula, a measured one (COD 4002087) in space group C2/c.", "The magnetic order is undecided, since the lowest states are too close to rank with confidence."]}, "run_times": {"this_property": ["r²SCAN single point, 2 runs (spin-polarised): 80 s (68 atoms, 16 k-points) and 3.1 min (136 atoms, 8 k-points) on 16 vCPUs (AMD EPYC)."]}}